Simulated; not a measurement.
{"formula": "CsNb3SBr7", "space_group": "P2_1/c", "property": "relaxed structure and formation energy", "method": {"name": "r²SCAN+rVV10", "program": "dft", "known_error": "On compounds with a large volume per atom in our tests, it missed measured formation enthalpies by 0.06 eV per atom and volumes by 1.7% on average. Its competing phases and elements may have used any of our builds. Put on one zero, their energies agreed within 0.13 meV per atom in nine of ten, but about one magnetic run in fifty ended in another state."}, "notes": ["The hull is built from a list of measured and predicted phases of these elements, in the same method. Most of those were relaxed by a learned potential and then loosely by DFT, which in a few left the potential's cell as it was.", "In our tests the cohesive energies of 22 transition metals missed by 0.4 eV per atom on average, and a compound carries its elements' errors in proportion.", "A label such as Nb1 counts that element's sites, in the structure's order.", "The formation energy is relative to bcc Cs, bcc Nb, orthorhombic S₈ and solid Br₂.", "Our list of phases has no other structure of this formula, so none was compared."], "caution": "Some of these results are doubtful; see the notes after them.", "values": {"formation_energy_eV_per_atom": -1.347, "energy_above_hull_meV_per_atom": 0, "cohesive_energy_eV_per_atom": 4.23, "band_gap_eV": 0.0, "states_at_fermi_level_per_eV_per_atom": 0.19, "unenhanced_sommerfeld_coefficient_mJ_per_K2_per_mol_of_atoms": 0.44, "density_g_per_cm3": 5.11, "volume_Å3_per_atom": 27.16, "magnetic_order": "none", "dimensions_of_bonding": 3, "is_polar": false, "nearest_neighbours_Å": {"Nb–S": 2.37, "Nb–Br": 2.58, "Cs–Br": 3.55}, "neighbours": {"Cs": "12 Br at 3.55 to 3.96 Å [CsBr₁₂ cuboctahedron]", "Nb1": "1 S at 2.37 Å, 5 Br at 2.58 to 2.74 Å and 2 Nb at 2.88 and 2.89 Å [NbSBr₅ octahedron, angles 81 to 111°]", "Nb2 and Nb3": "2 S at 2.46 to 2.65 Å, 4 Br at 2.59 to 2.78 Å and 3 Nb at 2.85 to 3.10 Å [NbS₂Br₄ octahedron, angles 77 to 111°]", "S": "5 Nb at 2.37 to 2.65 Å", "Br1": "2 Nb at 2.71 Å (120° apart) and 2 Cs at 3.73 and 3.75 Å", "Br2": "1 Nb at 2.74 Å and 3 Cs (1 at 3.55, 1 at 3.57 and 1 at 3.96 Å)", "Br3 and Br4": "2 Nb at 2.58 to 2.60 Å (67 to 68° apart) and 2 Cs at 3.80 to 3.84 Å", "Br5 and Br6": "2 Nb at 2.59 to 2.65 Å (67 to 72° apart) and 1 Cs at 3.81 to 3.83 Å", "Br7": "2 Nb at 2.78 Å (99° apart) and 1 Cs at 3.66 Å"}, "lowest_mixture_of_other_formulas": [{"formula": "Cs3Nb6SBr17", "space_group": "C2/c", "share_of_atoms": 0.75, "formation_energy_eV_per_atom": -1.378, "structure_is_from": "the Materials Project"}, {"formula": "Nb3SBr7", "space_group": "P3m1", "share_of_atoms": 0.175, "formation_energy_eV_per_atom": -1.196, "structure_is_from": "the Materials Project"}, {"formula": "Nb3S4", "space_group": "P6_3/m", "share_of_atoms": 0.064, "formation_energy_eV_per_atom": -1.313, "structure_is_from": "the Materials Project"}, {"formula": "Nb14S5", "space_group": "Pnma", "share_of_atoms": 0.011, "formation_energy_eV_per_atom": -0.677, "structure_is_from": "the Materials Project"}], "energy_above_that_mixture_meV_per_atom": -13}, "structure": {"cell": {"a": 9.866, "b": 18.858, "c": 7.082, "beta": 98.31}, "sites": [["Cs", "4e", 0.1124, 0.0918, 0.2719], ["Nb", "4e", 0.168, 0.6677, 0.7827], ["Nb", "4e", 0.4244, 0.6699, 0.037], ["Nb", "4e", 0.4247, 0.6697, 0.635], ["S", "4e", 0.3265, 0.7369, 0.3158], ["Br", "4e", 0.03, 0.7498, 0.5045], ["Br", "4e", 0.0741, 0.0946, 0.766], ["Br", "4e", 0.2331, 0.5756, 0.0499], ["Br", "4e", 0.2361, 0.5742, 0.5463], ["Br", "4e", 0.3553, 0.2497, 0.872], ["Br", "4e", 0.4362, 0.0807, 0.6356], ["Br", "4e", 0.458, 0.0959, 0.1402]], "relaxed_in": "r²SCAN+rVV10", "before_relaxation": {"source": "a calculated one from the Materials Project", "space_group": "P2_1/c", "cell": {"a": 10.187, "b": 19.21, "c": 7.144, "beta": 97.56}, "sites": [["Cs", "4e", 0.1171, 0.0943, 0.2669], ["Nb", "4e", 0.1736, 0.6687, 0.787], ["Nb", "4e", 0.4226, 0.6707, 0.0355], ["Nb", "4e", 0.4232, 0.6708, 0.6349], ["S", "4e", 0.3277, 0.7371, 0.3172], ["Br", "4e", 0.0396, 0.7498, 0.5116], ["Br", "4e", 0.062, 0.0963, 0.7578], ["Br", "4e", 0.2368, 0.5774, 0.051], ["Br", "4e", 0.2391, 0.5768, 0.5492], ["Br", "4e", 0.3634, 0.2499, 0.8761], ["Br", "4e", 0.4407, 0.083, 0.6388], ["Br", "4e", 0.4636, 0.098, 0.1438]]}}, "measured": ["The measured quadrupole coupling of its Cs atoms is about 0.25 MHz, for ¹³³Cs, at room temperature, by magic-angle-spinning NMR, on a polycrystal (Grahlow et al., arXiv:2401.12062, 2024)."], "notes_on_the_results": {"notes": ["DFT reaches this structure both by itself and after a learned potential has taken the relaxation's first steps. No distortion of lower symmetry was looked for, except any that an order of spins or orbitals brings, so the crystal may be unstable against one.", "The states at the Fermi level are averaged over about 0.1 eV. Its bands overlap so little that this average may be what gives it most of them, so they and the Sommerfeld coefficient are only rough.", "Through its 1 S and 5 Br, Nb1 shares edges with 2 Nb, and corners with 4 Nb (Nb–S/Br–Nb 120 to 127°). Through their 2 S and 4 Br, Nb2 and Nb3 each share a face with 1 Nb, edges with 3 Nb, and corners with 3 Nb (Nb–S–Nb 127 to 132°). That count leaves out Cs.", "The relaxed crystal is itself among the listed phases, one from the Materials Project, and the Materials Project or the COD lists a sample in its space group.", "No lower state came from starting with parallel or opposed spins.", "Any gap is under 0.05 eV, as the valence and conduction bands touch or nearly do. They are at most 0.02 eV apart.", "Its bands, in r²SCAN+rVV10, touch or overlap only slightly, and that functional can close a real gap."]}, "run_times": {"relaxation_and_ground_state": ["The learned potential PET-MAD, first guess at the structure, which DFT may not use (48 atoms): 14 s on 4 vCPUs (Intel Xeon).", "r²SCAN+rVV10 single point, 17 runs: from 8 s (48 atoms, 18 k-points, light settings) to 75 s (48 atoms, 18 k-points, spin-polarised, light settings) on 16 vCPUs, summing to 8.8 min.", "r²SCAN+rVV10 relaxation, 3 runs (48 atoms): from 21 s (12 k-points, 6 steps) to 2.2 min (36 k-points, 11 steps) on 16 vCPUs (AMD EPYC), summing to 3.1 min.", "r²SCAN+rVV10 single point with band energies, 3 runs (48 atoms, 40 k-points): from 41 s (bands at 34 k-points) to 74 s (bands at 100 k-points) on 16 vCPUs, summing to 2.6 min.", "Together these used 3.9 vCPU-hours."]}}